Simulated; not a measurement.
{"formula": "NH4Cl", "space_group": "P-43m", "property": "the elastic constants, and the bulk, shear and Young's moduli", "method": {"name": "small strains, starting from the crystal as relaxed in SCAN", "program": "VASP 6.6.1", "run_in": "SCAN", "as_run": ["VASP strained the relaxed crystal, in SCAN."], "in_general": "The cell is strained slightly along each independent direction, its atoms are relaxed, and the elastic constants are read from the stresses, in the ground state's own method and magnetic order. The moduli are Hill's means for a dense polycrystal at 0 K. They say how a perfect crystal gives at first, and nothing of when it yields or breaks. Our DFT code, VASP or ABINIT gives the forces and stresses, and our own scripts fit the constants to them. Outside our DFT code they also relax the atoms, and they correct VASP's stress for its cutoff.", "caveats": ["The moduli of chains, molecules or separate atoms can depend strongly on how dispersion forces are treated. In our tests on seven such crystals, rVV10 multiplied r²SCAN's bulk modulus by 1.0 to 2.1, most in a noble gas and least in those with hydrogen bonds.", "At room temperature it is cubic, with its NH₄ ions in two orientations at random. This is the cubic form that it takes when cold, in which they all have the same."]}, "notes": ["VASP strained the relaxed crystal, in SCAN.", "The moduli of chains, molecules or separate atoms can depend strongly on how dispersion forces are treated. In our tests on seven such crystals, rVV10 multiplied r²SCAN's bulk modulus by 1.0 to 2.1, most in a noble gas and least in those with hydrogen bonds."], "structure": {"cell": {"a": 3.811}, "sites": [["N", "1a", 0, 0, 0], ["H", "4e", 0.1564, 0.1564, 0.1564], ["Cl", "1b", 0.5, 0.5, 0.5]], "relaxed_in": "SCAN", "starting_structure": "a calculated one from the Materials Project"}, "values": {"bulk_modulus_in_GPa": 28, "shear_modulus_in_GPa": 15, "Young's_modulus_in_GPa": 38}, "notes_on_the_results": {"notes": ["Elastic constants in GPa (atoms relaxed under strains of about 1%): C₁₁ = 48.4, C₁₂ = 17.2, C₄₄ = 14.3.", "A polycrystal, by Hill's mean: bulk modulus 27.6 GPa, shear modulus 14.8 GPa, Young's modulus 37.7 GPa, Poisson's ratio 0.27."]}, "run_times": {"this_calculation": ["The learned potential PET-OMat, finite-difference Hessian to precondition DFT's relaxation, 2 runs (6 atoms): 12 s each on 4 vCPUs (AMD EPYC).", "VASP, SCAN relaxation in a fixed cell for the elastic constants, 2 runs (6 atoms, 500 k-points, 3 steps): 2.8 to 2.9 min each on 4 vCPUs (AMD EPYC).", "Together these used 25 vCPU-minutes."]}}